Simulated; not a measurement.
{"formula": "MgCd5Cl12", "space_group": "C2/m", "property": "electric field gradients and quadrupole couplings", "method": {"name": "r²SCAN+rVV10", "program": "dft", "known_error": "In our tests on 74 crystals, 83 quadrupole couplings of various elements lay typically 10% from the measured ones, and within 25% four times in five, though small ones can be far off."}, "notes": ["The gradients are for atoms at rest. Vzz is the tensor's principal value of largest size. A coupling is the size of eQVzz/h, for the isotope's tabulated quadrupole moment Q (Stone, IAEA, INDC(NDS)-0833, 2021). A site's number counts its element's sites in the structure's order.", "The remaining notes are on the crystal's structure and ground state.", "The gap of a halide in r²SCAN+rVV10 is typically 25 to 35% too narrow, by our tests."], "structure": {"cell": {"a": 6.577, "b": 11.391, "c": 11.857, "beta": 79.35}, "sites": [["Mg", "2a", 0, 0, 0], ["Cd", "2d", 0, 0.5, 0.5], ["Cd", "4g", 0, 0.3333, 0], ["Cd", "4h", 0, 0.1667, 0.5], ["Cl", "4i", 0.2087, 0, 0.3753], ["Cl", "4i", 0.3595, 0, 0.8799], ["Cl", "8j", 0.1197, 0.1597, 0.1201], ["Cl", "8j", 0.2081, 0.3331, 0.3751]], "relaxed_in": "r²SCAN+rVV10", "starting_structure": "a calculated one from the Alexandria database"}, "values": {"sites": {"Mg": {"Vzz_1e21_V_per_m2": 0.24, "asymmetry": 0.0, "isotope": "25Mg", "quadrupole_coupling_size_MHz": 1.15, "highest_NQR_line_MHz": 0.345}, "Cd1": {"Vzz_1e21_V_per_m2": 1.4, "asymmetry": 0.11}, "Cd2": {"Vzz_1e21_V_per_m2": 2.57, "asymmetry": 0.0}, "Cd3": {"Vzz_1e21_V_per_m2": 1.39, "asymmetry": 0.05}, "Cl1": {"Vzz_1e21_V_per_m2": -2.41, "asymmetry": 0.04, "Vzz_axis": "at 56° to its shortest bond (to Cd)", "isotope": "35Cl", "quadrupole_coupling_size_MHz": 4.77, "highest_NQR_line_MHz": 2.38}, "Cl2": {"Vzz_1e21_V_per_m2": -3.76, "asymmetry": 0.18, "Vzz_axis": "at 39° to its shortest bond (to Mg)", "isotope": "35Cl", "quadrupole_coupling_size_MHz": 7.43, "highest_NQR_line_MHz": 3.73}, "Cl3": {"Vzz_1e21_V_per_m2": -3.76, "asymmetry": 0.18, "Vzz_axis": "at 39° to its shortest bond (to Mg)", "isotope": "35Cl", "quadrupole_coupling_size_MHz": 7.43, "highest_NQR_line_MHz": 3.73}, "Cl4": {"Vzz_1e21_V_per_m2": -2.43, "asymmetry": 0.04, "Vzz_axis": "at 56° to its shortest bond (to Cd)", "isotope": "35Cl", "quadrupole_coupling_size_MHz": 4.79, "highest_NQR_line_MHz": 2.4}}}, "ground_state": {"method": "r²SCAN+rVV10", "program": "dft", "energy_above_hull_meV_per_atom": 4, "magnetic_order": "none"}, "notes_on_the_results": {"notes": ["By Löwdin's projections, Cl2's p orbital along the axis of Vzz holds 1.92 electrons, and the two across it 1.88 each on average; Cl3's p orbital along the axis of Vzz holds 1.92 electrons, and the two across it 1.88 each on average; Cl4's p orbital along the axis of Vzz holds 1.90 electrons, and the two across it 1.87 each on average. These counts move charge from anions to cations, so they compare only between sites with like neighbours, and to about 0.03 electron. In our tests an imbalance of under 0.2 electron followed the gradient poorly."]}, "run_times": {"this_property": ["r²SCAN+rVV10 single point with electric field gradients (18 atoms, 96 k-points): 17 s on 16 vCPUs (Intel Xeon).", "r²SCAN+rVV10 single point (18 atoms, 96 k-points): 25 s on 16 vCPUs (Intel Xeon).", "Together these used 11 vCPU-minutes."]}}